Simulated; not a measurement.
{"formula": "V12Ge3As", "space_group": "Pmmm", "property": "relaxed structure and formation energy", "method": {"name": "r²SCAN", "program": "dft", "known_error": "On alloys and other crystals with few anions or none in our tests, it missed measured formation enthalpies by 0.05 eV per atom and volumes by 1.5% on average. Its competing phases and elements may have used any of our builds. Put on one zero, their energies agreed within 0.13 meV per atom in nine of ten, but about one magnetic run in fifty ended in another state."}, "notes": ["A learned potential took the relaxation's first steps, and DFT finished it. No distortion of lower symmetry was looked for, except any that an order of spins or orbitals brings, so the crystal may be unstable against one.", "The hull is built from a list of measured and predicted phases of these elements, in the same method. Most of those were relaxed by a learned potential and then loosely by DFT, which in a few left the potential's cell as it was.", "In our tests the cohesive energies of 22 transition metals missed by 0.4 eV per atom on average, and a compound carries its elements' errors in proportion.", "The states at the Fermi level are averaged over about 0.1 eV.", "A label such as V1 counts that element's sites, in the structure's order.", "The formation energy is relative to bcc V, diamond Ge and black As (not its usual form).", "Our list of phases has no other structure of this formula, so none was compared."], "values": {"formation_energy_eV_per_atom": -0.421, "energy_above_hull_meV_per_atom": 1, "cohesive_energy_eV_per_atom": 4.83, "band_gap_eV": 0.0, "states_at_fermi_level_per_eV_per_atom": 1.3, "unenhanced_sommerfeld_coefficient_mJ_per_K2_per_mol_of_atoms": 3.07, "density_g_per_cm3": 7.1, "volume_Å3_per_atom": 13.22, "magnetic_order": "none", "dimensions_of_bonding": 3, "is_polar": false, "nearest_neighbours_Å": {"V–V": 2.35, "V–As": 2.63, "V–Ge": 2.64}, "neighbours": {"V1 and V3": "10 V (2 at 2.36 to 2.37 and 8 at 2.89 to 2.90 Å) and 4 Ge at 2.64 to 2.65 Å", "V2 and V4": "10 V (2 at 2.35 to 2.38 and 8 at 2.88 to 2.90 Å), 2 As at 2.64 Å and 2 Ge at 2.64 to 2.65 Å", "V5": "10 V (2 at 2.36 to 2.37 and 8 at 2.88 to 2.90 Å), 1 As at 2.63 Å and 3 Ge (2 at 2.64 and 1 at 2.65 Å)", "Ge1 and Ge2": "12 V at 2.64 to 2.65 Å [icosahedron]", "As": "12 V (4 at 2.63 and 8 at 2.64 Å) [AsV₁₂ icosahedron]"}, "lowest_mixture_of_other_formulas": [{"formula": "V3Ge", "space_group": "Pm-3n", "share_of_atoms": 0.5, "formation_energy_eV_per_atom": -0.384, "structure_is_from": "the Materials Project"}, {"formula": "V6GeAs", "space_group": "Pm-3", "share_of_atoms": 0.5, "formation_energy_eV_per_atom": -0.46, "structure_is_from": "OQMD"}], "energy_above_that_mixture_meV_per_atom": 1}, "structure": {"cell": {"a": 4.729, "b": 4.73, "c": 9.455}, "sites": [["V", "2m", 0, 0.2504, 0], ["V", "2n", 0, 0.2512, 0.5], ["V", "2s", 0.5, 0, 0.1246], ["V", "2s", 0.5, 0, 0.3755], ["V", "4x", 0.2502, 0.5, 0.2511], ["Ge", "1f", 0.5, 0.5, 0], ["Ge", "2q", 0, 0, 0.2501], ["As", "1h", 0.5, 0.5, 0.5]], "relaxed_in": "r²SCAN", "before_relaxation": {"source": "a calculated one from the Alexandria database", "space_group": "Pmmm", "cell": {"a": 4.759, "b": 4.759, "c": 9.48}, "sites": [["V", "2m", 0, 0.2523, 0], ["V", "2n", 0, 0.2521, 0.5], ["V", "2s", 0.5, 0, 0.1242], ["V", "2s", 0.5, 0, 0.3754], ["V", "4x", 0.2496, 0.5, 0.2511], ["Ge", "1f", 0.5, 0.5, 0], ["Ge", "2q", 0, 0, 0.25], ["As", "1h", 0.5, 0.5, 0.5]]}}, "notes_on_the_results": {"notes": ["The relaxed crystal is itself among the listed phases, one from Alexandria.", "No lower state came from starting with parallel or opposed spins."]}, "run_times": {"relaxation_and_ground_state": ["The learned potential PET-OMat, first guess at the structure, which DFT may not use (16 atoms): 12 s on 4 vCPUs (AMD EPYC).", "r²SCAN single point, 3 runs (16 atoms): from 14 s (144 k-points, light settings) to 21 s (48 k-points, spin-polarised) on 4 vCPUs (AMD EPYC), summing to 50 s.", "r²SCAN single point, 19 runs: from 8 s to 62 s (both of those: 16 atoms, 144 k-points, spin-polarised, light settings) on 16 vCPUs, summing to 6.3 min.", "r²SCAN relaxation (16 atoms, 180 k-points, 6 steps): 17 s on 16 vCPUs (AMD EPYC).", "r²SCAN single point with band energies (16 atoms, 216 k-points, bands at 207 k-points): 23 s on 16 vCPUs (AMD EPYC).", "Together these used 1.9 vCPU-hours."]}}